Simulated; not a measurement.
{"formula": "CaRhAs2", "space_group": "Cmcm", "property": "electric field gradients and quadrupole couplings", "method": {"name": "r²SCAN", "program": "dft", "known_error": "In our tests on 74 crystals, 83 quadrupole couplings of various elements lay typically 10% from the measured ones, and within 25% four times in five, though small ones can be far off."}, "notes": ["The gradients are for atoms at rest. Vzz is the tensor's principal value of largest size. A coupling is the size of eQVzz/h, for the isotope's tabulated quadrupole moment Q (Stone, IAEA, INDC(NDS)-0833, 2021). A site's number counts its element's sites in the structure's order."], "caution": "Some of these results are doubtful; see the notes after them.", "structure": {"cell": {"a": 4.199, "b": 16.488, "c": 4.625}, "sites": [["Ca", "4c", 0, 0.1051, 0.25], ["Rh", "4c", 0, 0.3173, 0.25], ["As", "4c", 0, 0.4633, 0.25], ["As", "4c", 0, 0.7394, 0.25]], "relaxed_in": "r²SCAN", "starting_structure": "a calculated one from the Alexandria database"}, "values": {"sites": {"Ca": {"Vzz_1e21_V_per_m2": 0.71, "asymmetry": 0.7, "isotope": "43Ca", "quadrupole_coupling_size_MHz": 0.698, "highest_NQR_line_MHz": 0.142}, "Rh": {"Vzz_1e21_V_per_m2": -4.01, "asymmetry": 0.01}, "As1": {"Vzz_1e21_V_per_m2": 21.1, "asymmetry": 0.13, "Vzz_axis": "along c", "isotope": "75As", "quadrupole_coupling_size_MHz": 159, "highest_NQR_line_MHz": 79.6}, "As2": {"Vzz_1e21_V_per_m2": -7.79, "asymmetry": 0.49, "Vzz_axis": "along b", "isotope": "75As", "quadrupole_coupling_size_MHz": 58.6, "highest_NQR_line_MHz": 30.4}}}, "ground_state": {"method": "r²SCAN", "program": "dft", "energy_above_hull_meV_per_atom": 92, "magnetic_order": "none"}, "notes_on_the_results": {"notes": ["By Löwdin's projections, As1's p orbital along the axis of Vzz holds 0.98 electrons, and the two across it 1.33 each on average; As2's p orbital along the axis of Vzz holds 1.30 electrons, and the two across it 1.12 each on average. These counts move charge from anions to cations, so they compare only between sites with like neighbours, and to about 0.03 electron. In our tests such counts followed large changes of a gradient, but not always those of about 10%.", "At Ca and Rh, a coarser mesh of k-points may change the gradient by up to a quarter, or by 0.04 × 10²¹ V/m² where it is small.", "The remaining notes are on the crystal's structure and ground state.", "Another structure of this formula, one from Alexandria in space group Pnma, lies 40 meV per atom below the crystal."]}, "run_times": {"this_property": ["r²SCAN single point with electric field gradients, 2 runs (8 atoms): 12 s (1,188 k-points) and 31 s (2,520 k-points) on 16 vCPUs (Intel Xeon).", "r²SCAN single point (8 atoms, 540 k-points): 46 s on 4 vCPUs (Intel Xeon).", "Together these used 15 vCPU-minutes."]}}